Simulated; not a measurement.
{"formula": "Ag3PO4", "space_group": "P-43n", "property": "piezoelectric response", "method": {"name": "r²SCAN, from the Berry phases and stresses of strained cells, the Born charges and the vibrations at Γ, at 0 K", "program": "dft", "known_error": "In our tests of r²SCAN on three crystals like wurtzite, d₃₃ was 2 to 20% from the measured one, and a soft crystal's coefficients, or those whose electrons' and atoms' parts largely cancel, can be much further off."}, "notes": ["The remaining notes are on the crystal's structure and ground state.", "A real form can lie above another if it is made at high pressure or temperature. DFT can also misrank two forms, as r²SCAN puts rutile above anatase, and hcp Co above bcc.", "r²SCAN puts Cu's and Ag's filled d levels too high, so such a compound's gap is typically 0.8 to 1.5 eV too narrow, and can close."], "caution": "The crystal's structure or ground state is in some doubt; see the notes after the results.", "structure": {"cell": {"a": 6.019}, "sites": [["Ag", "6c", 0.25, 0.5, 0], ["P", "2a", 0, 0, 0], ["O", "8e", 0.1488, 0.1488, 0.1488]], "relaxed_in": "r²SCAN", "starting_structure": "a measured one from the Crystallography Open Database"}, "values": {"largest_longitudinal_e_C_per_m2": null, "largest_longitudinal_d_pC_per_N": null, "largest_shear_d_pC_per_N": null, "size_of_hydrostatic_d_pC_per_N": null, "largest_longitudinal_g_mV_m_per_N": null, "largest_thickness_coupling_k2_percent": null, "largest_shear_thickness_coupling_k2_percent": null, "largest_clamped_film_e31f_C_per_m2": null, "largest_harvesting_figure_GPa": null, "e_C_per_m2": null, "d_pC_per_N": null}, "ground_state": {"method": "r²SCAN", "program": "dft", "energy_above_hull_meV_per_atom": 12, "magnetic_order": "none"}, "notes_on_the_results": {"notes": ["No reliable coefficients were found. A vibration at Γ is imaginary, at 30i cm⁻¹, so in r²SCAN the crystal would distort, unless zero-point motion or heat holds it. The response to a strain is given only at a minimum. That vibration's kinetic energy is 85% Ag and 12% O. Moving the atoms along the vibration at 30i cm⁻¹ would lower the space group to R3c or Ccc2, or further, depending on how its components are combined.", "The remaining notes are on the crystal's structure and ground state.", "The crystal lies 12 meV per atom above another structure of this formula, one built by analogy with a form of Ag₃VO₄, in space group C2/c."]}, "run_times": {"this_property": ["r²SCAN DFPT Γ-point phonons, permittivity and Born charges with their ground state (16 atoms, 256 k-points, 256-point k-mesh for the field's response in a reduced basis): 8.2 min on 16 vCPUs (AMD EPYC)."]}}